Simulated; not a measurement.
{"title": "an adsorbed AlF₂ taking F from the terrace, and leaving as AlF₃, on RuAl(110) with 9 F on the cell's terrace", "sort": "a metal adatom's uptake of a ligand, and its desorption", "process": "chemical etching, by neutral molecules or atoms in a vacuum, with no ions, light or solvent", "equation": "*AlF₂ + *F → AlF₃(g)", "notation": "A star marks an atom or group that is bound to the metal, and (g) one molecule in the gas. The adatom is written with every ligand that touches it, whether or not that also touches the terrace.", "surface": "RuAl(110), with one Al adatom as *AlF₂, and 9 further F on the terrace in each cell (9.0 per nm²). A learned potential relaxed 240 arrangements, and DFT 3 of the lowest that have just those ligands on the adatom, a further F near it and a whole terrace. The lowest that kept those ligands and the terrace in DFT is used, and another form may be lower.", "series": [{"series": "A metal's adatom takes a ligand from the terrace and desorbs (the element that it takes: F; the atoms of that element that it already has: 2; its other ligands, which are O atoms: 0; the atoms of that element on the cell's terrace: 9)", "what_changes": "the metal and its face", "here": "Al on RuAl(110)"}, {"series": "A metal's adatom takes a ligand from the terrace and desorbs (the metal and its face: Al on RuAl(110); the element that it takes: F; its other ligands, which are O atoms: 0; the atoms of that element on the cell's terrace: 9)", "what_changes": "the atoms of that element that it already has", "here": 2}, {"series": "A metal's adatom takes a ligand from the terrace and desorbs (the metal and its face: Al on RuAl(110); the element that it takes: F; the atoms of that element that it already has: 2; its other ligands, which are O atoms: 0)", "what_changes": "the atoms of that element on the cell's terrace", "here": 9}], "method": {"slab": "The slab was cut from the bulk crystal, with 4 atomic layers. The lowest 2 are held at the bulk's places. For this record DFT relaxed all but the 32 held atoms of the slab's 76 (Al₃₃Ru₃₂F₁₁), in a periodic cell of 11.91 by 10.31 Å at 125° (1.00 nm²) that is 22.5 Å high.", "dft": "Plane-wave PAW DFT, with a cutoff of 570 eV (around which the plane waves fade out), a 3×3 mesh of k-points centred on Γ, Gaussian smearing of 0.2 eV and a dipole correction. Each gas is one molecule in a box, at the same cutoff. Structures were converged on r²SCAN+rVV10's own forces, to 0.03 eV/Å unless a doubt says otherwise, by our optimiser, in which a learned potential only chooses the next point. Each energy is then a single point with a search for lower electronic states, magnetic ones included. The values in rev-vdW-DF2 and RPBE are such single points on r²SCAN+rVV10's structures, and not those methods' own minima or saddles. RPBE has no dispersion term, so can put a state that dispersion binds, as it does a large adsorbed molecule, far too high.", "search": "Paths were searched with the potential PET-MAD (PET-MAD-S 1.6, learned from r²SCAN without spin), with D3(BJ) added. From 8 choices of reacting atoms it relaxed 384 poses with the bonds half made, tried to climb from 15 of them to saddles, and drove the bonds from 40 other starts, and found 51 paths, repeats included. The choices were of these sorts: with F pulled along the terrace; with F pulled off the terrace. 4 of the lowest paths were then tried in DFT. The record gives the lowest, preferring those without side reactions. Each saddle has a negative curvature in DFT, and was followed down on both sides. A lower path, or another reaction altogether, may exist. Beside those counts, a second search from 53 new starts, with another learned potential, offered DFT no further path.", "zero_point_terms": "They are harmonic, from the vibrations of 9 atoms at and around the reacting bonds, with all the others held.", "warnings": "The optimiser's points go through the program's interface for dynamics, which can warn of a trajectory's energy whenever the search jumps to an unrelated structure. A real change of electronic state at a given structure shows against its single point, and is then listed as a doubt."}, "known_errors": ["This sort of step hasn't been checked against measurements. In a related check of 14 measured bonds of H, O, Cl and I atoms to metals, r²SCAN+rVV10 overbound by a mean 12% (28% in the four with a halogen), where RPBE erred by 5%.", "In 25 such steps whose site and path were searched again, from other seeds and harder, the barrier moved by a mean 0.09 eV (16%). It fell by 0.1 to 0.2 eV in four, and rose by 0.1 to 0.5 eV in six. ", "Energies are electronic ones, extrapolated to no smearing, with no zero-point, thermal or entropy terms and no spin–orbit coupling. They hold for this slab and coverage, and the slab's size wasn't varied for this case.", "The adatom stands for one that a step edge, an ion or earlier etching has supplied, and the cost of making it isn't included. Real metals often etch through a thicker reacted layer, or as dimers and trimers, which weren't calculated."], "doubts": ["Some of these results are doubtful; see the notes after them."], "reacting_bonds": {"mechanism_searched": "The adatom binds one more F, which may also stay bound to the terrace. The path ends at the adsorbed AlF₃, if that has a minimum, and the desorption is then given only as an energy.", "bonds_to_form": ["Al65–F68"], "bonds_free_to_break_or_stay": ["Al63–F68", "Al61–F68", "Ru50–F68"]}, "outcome": "One saddle was found on the path. The step's largest rise is from the path's start to the products apart. Another ligand's bond also changes on the way, so the path isn't that of this uptake alone. At the path's end the new ligand is on 1 terrace atom.", "values": [{"quantity": "barrier, with further reactions", "definition": "The energy of the saddle less that of the path's start. It isn't that of the equation as written, since other bonds have changed too (in the path's start, Al65–F70 formed).", "eV": {"r²SCAN+rVV10": 0.68, "rev-vdW-DF2": 0.87, "RPBE": 0.95}, "agreement": "The slab's 2 methods with dispersion span 0.19 eV, or 28% of r²SCAN+rVV10's value.", "zero_point_term_to_add_eV": {"r²SCAN+rVV10": -0.02}}, {"quantity": "reverse barrier, on a path with further reactions", "definition": "The energy of the saddle less that of the path's end.", "eV": {"r²SCAN+rVV10": 0.51, "rev-vdW-DF2": 0.5, "RPBE": 0.61}, "agreement": "The slab's 2 methods with dispersion span 0.01 eV, or 2% of r²SCAN+rVV10's value.", "zero_point_term_to_add_eV": {"r²SCAN+rVV10": -0.01}}, {"quantity": "largest rise, with further reactions", "definition": "Each method's own largest rise from one state to a later one, between the reactants and the products, among the states that it calculated. In r²SCAN+rVV10 it's from the path's start to the products apart. It isn't that of the equation as written, since other bonds have changed too (in the path's start, Al65–F70 formed).", "eV": {"r²SCAN+rVV10": 2.11, "rev-vdW-DF2": 1.86, "RPBE": 1.11}, "agreement": "The slab's 2 methods with dispersion span 0.25 eV, or 12% of r²SCAN+rVV10's value.", "zero_point_term_to_add_eV": {"r²SCAN+rVV10": -0.03}}, {"quantity": "reaction energy", "definition": "The energy of the products apart less that of the surface before the step. It's negative where the step releases energy. The surface after is the lowest of 6 relaxed forms.", "eV": {"r²SCAN+rVV10": 1.2, "rev-vdW-DF2": 0.84, "RPBE": -0.2}, "agreement": "The slab's 2 methods with dispersion agree on the sign, and span 0.36 eV, or 30% of r²SCAN+rVV10's value. RPBE, without dispersion, has the opposite sign to r²SCAN+rVV10.", "zero_point_term_to_add_eV": {"r²SCAN+rVV10": -0.02}}, {"quantity": "reaction energy before anything leaves", "definition": "The energy of the path's end less that of the surface before the step. The path's end may not be the adsorbed product's lowest form.", "eV": {"r²SCAN+rVV10": -0.74, "rev-vdW-DF2": -0.64, "RPBE": -0.98}, "agreement": "The slab's 2 methods with dispersion agree on the sign, and span 0.10 eV, or 14% of r²SCAN+rVV10's value. RPBE, without dispersion, has the same sign as r²SCAN+rVV10.", "zero_point_term_to_add_eV": {"r²SCAN+rVV10": 0.02}}, {"quantity": "desorption energy of what leaves", "definition": "The energy of the products apart less that of the path's end. It includes the surface's relaxation afterwards, and no barrier to it was searched for. The path's end may not be the adsorbed product's lowest form.", "eV": {"r²SCAN+rVV10": 1.94, "rev-vdW-DF2": 1.48, "RPBE": 0.78}, "agreement": "The slab's 2 methods with dispersion agree on the sign, and span 0.46 eV, or 24% of r²SCAN+rVV10's value. RPBE, without dispersion, has the same sign as r²SCAN+rVV10.", "zero_point_term_to_add_eV": {"r²SCAN+rVV10": -0.03}}, {"quantity": "reaction energy to the lowest adsorbed product found", "definition": "The energy of the lowest adsorbed product found, less that of the surface before the step. It came from a later check, which compared the minima that DFT had already met with any new ones that a learned potential proposed and DFT relaxed. No path to it is given. In it the adatom is on 3 terrace atoms, and has F at 1.64 Å (clear of the terrace), F at 1.79 Å (on 1 terrace atom) and F at 1.80 Å (on 1 terrace atom).", "eV": {"r²SCAN+rVV10": -0.91, "rev-vdW-DF2": -1.05, "RPBE": -1.34}, "agreement": "The slab's 2 methods with dispersion agree on the sign, and span 0.14 eV, or 15% of r²SCAN+rVV10's value. RPBE, without dispersion, has the same sign as r²SCAN+rVV10."}, {"quantity": "desorption energy from the lowest adsorbed product found", "definition": "The energy of the products apart less that of this adsorbed product. No barrier to it was searched for.", "eV": {"r²SCAN+rVV10": 2.11, "rev-vdW-DF2": 1.89, "RPBE": 1.14}, "agreement": "The slab's 2 methods with dispersion agree on the sign, and span 0.22 eV, or 10% of r²SCAN+rVV10's value. RPBE, without dispersion, has the same sign as r²SCAN+rVV10."}], "notes": ["In the surface after the step the other adsorbed F atoms are in the lowest arrangement that was relaxed for this record, so the energies to the gas include their rearranging.", "In rev-vdW-DF2 the atoms' moments differ much from r²SCAN+rVV10's in the surface before the step, the path's start, the saddle, the path's end and the surface after the step.", "RPBE's values are less sure, since the program warned of the saddle (unconfirmed state).", "In RPBE the atoms' moments differ much from r²SCAN+rVV10's in the surface before the step, the path's start, the saddle, the path's end and the surface after the step."], "states": {"about": "All of these are r²SCAN+rVV10's, unless a key names another method. An atom's number is its place in the cell, and a bonded neighbour is any atom within about 1.3 times the sum of the covalent radii, which at a saddle can be a mere contact. Energies count from the surface before the step, with any arriving gas far away. An imaginary wavenumber is from DFT's curvature along a direction that the optimiser's model gave, so its size is a lower limit. Atoms' moments are Hirshfeld's. Where a molecule has no bound empty level, its LUMO is a state of its box. A d band's centre is taken from 10 eV below the Fermi level to 5 eV above. The dipole is the whole cell's, and is positive where its positive end is on top.", "in_order": [{"state": "the surface before the step", "is": "a minimum", "energy_eV": 0.0, "lengths_Å": {"Al65–F68": 3.4, "Al63–F68": 1.83, "Al61–F68": 2.06, "Ru50–F68": 2.27}, "bonded_neighbours_Å": {"Ru50": "F68 2.27, Al42 2.47, Al48 2.51, Al58 2.57, Al63 2.64, Al61 2.76, Al64 2.83, Ru34 2.60, Ru35 2.73, Ru56 2.82, Ru52 2.92", "Al61": "F72 1.75, F68 2.06, Ru55 2.53, Ru53 2.54, Ru34 2.67, Ru56 2.75, Ru50 2.76, Ru40 2.81, Al63 2.86, Al45 3.07, Al59 3.17", "Al63": "F69 1.83, F68 1.83, Ru49 2.56, Ru55 2.56, Ru52 2.64, Ru50 2.64, Ru36 2.73, Ru34 2.73, Al57 2.86, Al61 2.86, Al65 2.99", "Al65": "F66 1.64, F67 1.76, Ru49 2.55, Ru55 2.56, Al62 2.70, Al63 2.99", "F68": "Al63 1.83, Al61 2.06, Ru50 2.27"}, "bader_charges_e": {"Ru50": -1.06, "Al61": 2.14, "Al63": 2.23, "Al65": 2.25, "F68": -0.88}, "moments_muB": {"cell": -1.39, "Ru50": -0.81, "Al61": 0.01, "Al63": 0.01, "Al65": 0.0, "F68": -0.01}, "work_function_eV": 6.15, "d_band_centres_from_the_fermi_level_eV": {"Ru50": -1.58}, "cell's_moment_by_method_muB": {"r²SCAN+rVV10": 1.4, "rev-vdW-DF2": 0.0, "RPBE": 0.0}, "dipole_e_Å": -0.73}, {"state": "the path's start", "is": "a minimum", "energy_eV": -0.91, "lengths_Å": {"Al65–F68": 4.18, "Al63–F68": 1.94, "Al61–F68": 1.87, "Ru50–F68": 2.45}, "bonded_neighbours_Å": {"Ru50": "F75 2.34, Al48 2.48, Al42 2.50, Al61 2.53, Al58 2.59, Al64 2.73, Al63 2.92, Ru35 2.71, Ru34 2.80, Ru52 2.92, Ru56 3.00", "Al61": "F72 1.82, F68 1.87, Ru50 2.53, Ru40 2.56, Ru34 2.59, Ru53 2.68, Ru55 2.75, Ru56 2.95, Al59 2.75, Al63 2.98, Al48 2.98", "Al63": "F69 1.78, F68 1.94, Ru49 2.56, Ru55 2.59, Ru34 2.69, Ru36 2.73, Ru52 2.77, Ru50 2.92, Al57 2.95, Al61 2.98, Al47 3.01", "Al65": "F66 1.64, F70 1.79, F67 1.80, Ru49 2.47, Al64 2.82, Al62 2.82", "F68": "Al61 1.87, Al63 1.94"}, "bader_charges_e": {"Ru50": -1.16, "Al61": 2.21, "Al63": 2.16, "Al65": 2.44, "F68": -0.9}, "moments_muB": {"cell": -3.3, "Ru50": -0.22, "Al61": 0.02, "Al63": 0.01, "Al65": 0.01, "F68": 0.0}, "work_function_eV": 5.91, "dipole_e_Å": -0.6, "other_bonds_since_the_reactants": "Ru50–F75, Ru53–Ru55, Al59–F72, Al62–F71, Al64–Al65 and Al65–F70 formed, and Ru33–Al62, Ru33–Al64, Al46–Al62, Ru51–F75, Ru53–F74, Ru55–Al65, Ru56–F70, Ru56–F72 and 1 more parted"}, {"state": "the saddle", "is": "a saddle", "energy_eV": -0.23, "lengths_Å": {"Al65–F68": 2.77, "Al63–F68": 1.73, "Al61–F68": 3.19, "Ru50–F68": 3.7}, "angles_deg": {"Al63–F68–Al65": 92, "Al61–F68–Al65": 139, "Ru50–F68–Al65": 133}, "imaginary_wavenumber_per_cm": 40, "bonded_neighbours_Å": {"Ru50": "Al42 2.49, Al48 2.55, Al61 2.58, Al58 2.66, Al63 2.67, Al64 2.76, Ru34 2.49, Ru52 2.89, Ru56 2.97, Ru35 3.04", "Al61": "F72 1.76, Ru53 2.50, Ru55 2.52, Ru50 2.58, Ru40 2.63, Ru56 2.63, Ru34 2.71, Al59 2.94, Al45 3.02", "Al63": "F68 1.73, F69 1.81, Ru55 2.51, Ru50 2.67, Ru49 2.68, Ru52 2.76, Ru36 2.97, Ru34 3.15, Al57 2.89", "Al65": "F66 1.64, F67 1.78, F70 1.82, Ru49 2.48, Al62 2.83, Al64 2.90", "F68": "Al63 1.73"}, "bader_charges_e": {"Ru50": -1.59, "Al61": 2.06, "Al63": 2.15, "Al65": 2.46, "F68": -0.87}, "moments_muB": {"cell": -2.35, "Ru50": -0.74, "Al61": 0.0, "Al63": -0.01, "Al65": 0.0, "F68": -0.01}, "work_function_eV": 6.25, "dipole_e_Å": -0.79, "other_bonds_since_the_reactants": "Al64–Al65 and Al65–F70 formed, and Ru55–Al65 and Ru56–F70 parted"}, {"state": "the path's end", "is": "a minimum", "energy_eV": -0.74, "lengths_Å": {"Al65–F68": 1.82, "Al63–F68": 1.83, "Al61–F68": 4.13, "Ru50–F68": 4.35}, "bonded_neighbours_Å": {"Ru50": "Ru34 2.44, Ru52 2.80, Ru56 2.97, Ru35 3.12, Al42 2.50, Al61 2.55, Al48 2.57, Al58 2.70, Al63 2.79", "Al61": "F72 1.74, Ru55 2.47, Ru53 2.49, Ru50 2.55, Ru56 2.60, Ru40 2.67, Ru34 2.83, Al59 2.90, Al45 3.12", "Al63": "F69 1.73, F68 1.83, Ru55 2.57, Ru49 2.60, Ru50 2.79, Ru52 2.80, Al65 2.77, Al57 3.10", "Al65": "F66 1.64, F67 1.79, F68 1.82, Ru49 2.47, Al63 2.77, Al62 2.90, Al64 3.13", "F68": "Al65 1.82, Al63 1.83"}, "bader_charges_e": {"Ru50": -1.2, "Al61": 2.07, "Al63": 2.07, "Al65": 2.46, "F68": -0.93}, "moments_muB": {"cell": -0.4, "Ru50": -0.81, "Al61": 0.0, "Al63": -0.01, "Al65": 0.0, "F68": 0.0}, "work_function_eV": 6.27, "dipole_e_Å": -0.79, "other_bonds_since_the_reactants": "Ru34–Al63, Ru36–Al63, Ru55–Al65 and Al57–F69 parted"}, {"state": "the surface after the step", "is": "a minimum", "bonded_neighbours_Å": {"Ru50": "F76 2.33, F70 2.39, Al64 2.51, Al42 2.53, Al61 2.53, Al48 2.55, Al63 2.62, Al58 2.76, Ru34 2.86, Ru35 2.92, Ru52 2.94, Ru56 3.03", "Al61": "F70 1.97, Ru53 2.48, Ru56 2.51, Ru50 2.53, Ru34 2.54, Ru55 2.56, Ru40 2.71, Al63 2.86, Al45 3.03, Al48 3.17", "Al63": "F70 1.91, F73 1.94, Ru49 2.55, Ru36 2.55, Ru34 2.58, Ru55 2.58, Ru50 2.62, Ru52 2.62, Al61 2.86, Al57 2.86, Al47 2.97, Al42 3.10"}, "bader_charges_e": {"Ru50": -1.31, "Al61": 1.98, "Al63": 2.24}, "moments_muB": {"cell": -0.73, "Ru50": -0.14, "Al61": 0.01, "Al63": 0.01}, "work_function_eV": 5.36, "cell's_moment_by_method_muB": {"r²SCAN+rVV10": 0.7, "rev-vdW-DF2": 0.0, "RPBE": 0.0}, "dipole_e_Å": -0.29}, {"state": "the leaving gas", "is": "a molecule of AlF₃", "lengths_Å": {"Al65–F68": 1.63}, "bonded_neighbours_Å": {"Al65": "F68 1.63, F66 1.63, F67 1.63", "F68": "Al65 1.63"}, "bader_charges_e": {"Al65": 2.6, "F68": -0.87}, "homo_lumo_gap_eV": {"r²SCAN+rVV10": 8.18}}]}, "structures": {"about": "Positions in Å of the reacting groups and the atoms that hold them, with the vacuum along +z. The minima and saddles are r²SCAN+rVV10's. The slab is periodic in its plane, so two bonded atoms may be printed a cell apart.", "the path's start": "Ru49 2.89 3.90 12.17; Ru50 -0.02 8.46 12.12; Al61 -1.51 6.43 12.38; Al62 1.20 2.14 13.13; Al63 1.42 5.95 12.57; Al64 4.69 2.27 13.08; Al65 2.91 3.80 14.64; F66 2.86 4.86 15.89; F67 1.65 2.55 14.88; F68 -0.11 6.51 13.62; F70 4.29 2.67 14.84", "the saddle": "Ru49 3.03 4.07 12.03; Ru50 0.08 8.09 12.07; Al61 -1.58 6.15 12.48; Al62 1.41 2.00 12.42; Al63 1.58 6.09 13.01; Al64 4.63 1.99 12.57; Al65 2.87 3.38 14.40; F66 3.14 4.07 15.86; F67 1.45 2.33 14.26; F68 0.85 5.28 14.35; F70 3.93 1.90 14.30", "the path's end": "Ru49 2.87 4.32 12.12; Ru50 0.09 7.96 12.07; Al61 -1.63 6.15 12.58; Al62 1.47 2.07 12.40; Al63 1.62 6.13 13.51; Al64 4.47 2.29 12.47; Al65 2.58 3.73 14.51; F66 3.57 3.46 15.78; F67 1.43 2.38 14.25; F68 1.52 5.11 15.03; F70 3.80 1.36 13.81"}, "notes_on_the_results": {"doubts": ["In r²SCAN+rVV10 this slab is slightly lower with weak magnetic moments, which may be an artefact of the functional.", "By the path's start, Al65–F70 formed too. The equation doesn't show that, and the energies include it.", "The program warned of the electronic state or energy of the surface before the step (unconfirmed state)."]}, "run_times": ["search for an adatom's site with the learned potential PET-MAD and D3(BJ), 2 runs (76 atoms): 604 to 626 s each on 16 vCPUs (AMD EPYC, Intel Xeon).", "r²SCAN+rVV10 relaxation, with the learned potential PET-MAD choosing the steps, 17 runs (72 to 76 atoms): 183 to 2,924 s each on 16 vCPUs (AMD EPYC, AMD EPYC 9755, Intel Xeon, Intel Xeon Platinum 8488C).", "r²SCAN+rVV10 single point, with a search for lower electronic states, 20 runs (72 to 76 atoms): 741 to 3,027 s each on 16 vCPUs (AMD EPYC, AMD EPYC 9755, Intel Xeon, Intel Xeon 6975P-C).", "r²SCAN+rVV10 relaxations of a molecule in the DFT code, from several shapes and spins (4 atoms): 71 s on 8 vCPUs (AMD EPYC).", "starts for a second search with the learned potential PET-MAD and D3(BJ), 2 runs (76 atoms): 110 to 126 s each on 8 vCPUs (AMD EPYC, Intel Xeon).", "searches for saddles and their ends with a learned potential, and not DFT, 2 runs (76 atoms): 75 to 151 s each on one shared H100.", "single points on a second search's paths with the learned potential PET-MAD and D3(BJ), 2 runs (76 atoms): 73 to 96 s each on 4 vCPUs (Intel Xeon).", "search for the step's paths with the learned potential PET-MAD and D3(BJ), 2 runs (76 atoms): 423 to 906 s each on 16 vCPUs (AMD EPYC, Intel Xeon).", "r²SCAN+rVV10 search for saddles and their ends in the DFT code, with the learned potential PET-MAD choosing the steps (76 atoms): 6,988 s on 16 vCPUs (AMD EPYC).", "relaxations with the learned potential PET-MAD and D3(BJ) (72 atoms): 667 s on 8 vCPUs (AMD EPYC).", "r²SCAN+rVV10 relaxation of a molecule in the DFT code, with the learned potential PET-MAD choosing the steps, 2 runs (4 atoms): 28 to 31 s each on 8 vCPUs (AMD EPYC, AMD EPYC 9755).", "r²SCAN+rVV10 single point of a molecule in the DFT code, with a search for lower electronic states, 2 runs (4 atoms): 24 to 33 s each on 8 vCPUs (AMD EPYC, AMD EPYC 9755).", "rev-vdW-DF2 single point of a molecule in the DFT code, with a search for lower electronic states (4 atoms): 42 s on 8 vCPUs (Intel Xeon).", "RPBE single point of a molecule in the DFT code, with a search for lower electronic states (4 atoms): 26 s on 8 vCPUs (Intel Xeon).", "rev-vdW-DF2 single point, with a search for lower electronic states, 2 runs (76 atoms): 310 to 442 s each on 16 vCPUs (AMD EPYC 9755, Intel Xeon).", "RPBE single point, with a search for lower electronic states, 2 runs (76 atoms): 207 to 463 s each on 16 vCPUs (AMD EPYC, AMD EPYC 9755).", "rev-vdW-DF2 single points on 4 structures in the DFT code, with a search for lower electronic states (76 atoms): 1,759 s on 16 vCPUs (Intel Xeon).", "RPBE single points on 4 structures in the DFT code, with a search for lower electronic states (76 atoms): 1,834 s on 16 vCPUs (AMD EPYC).", "r²SCAN+rVV10 force constants by finite differences in the DFT code, 5 runs (72 to 76 atoms): 1,619 to 7,096 s each on 16 vCPUs (AMD EPYC, Intel Xeon).", "r²SCAN+rVV10 force constants by finite differences in the DFT code (4 atoms): 233 s on 8 vCPUs (Intel Xeon)."]}